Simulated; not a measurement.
{"formula": "ScPSe2S2", "space_group": "P-1", "property": "band gap", "method": {"name": "HSE06, without phonons or spin–orbit coupling, but for the values that name the coupling", "program": "dft", "known_error": "In our tests on 150 semiconductors to which it gave 1 to 4 eV, HSE06 missed the measured gap by 0.3 eV on average, and was up to about 1 eV too narrow in ionic ones."}, "notes": ["HSE06's band edges were sought on its k-mesh, at points where the ground state's bands lie at or near their edges, and where its own levels pointed to a narrower gap. So a place that symmetry doesn't fix is usually taken from those bands, and is only rough.", "Coordinates of k are in the reciprocal axes of the conventional cell."], "structure": {"cell": {"a": 6.297, "b": 6.659, "c": 6.707, "alpha": 84.71, "beta": 87.87, "gamma": 83.47}, "sites": [["Sc", "2i", 0.2034, 0.1943, 0.0635], ["P", "2i", 0.3088, 0.7665, 0.8063], ["Se", "2i", 0.1028, 0.5293, 0.7578], ["Se", "2i", 0.3955, 0.7742, 0.1227], ["S", "2i", 0.0914, 0.0204, 0.7479], ["S", "2i", 0.4222, 0.2476, 0.3646]], "relaxed_in": "r²SCAN+rVV10", "starting_structure": "a calculated one from the Open Quantum Materials Database"}, "values": {"band_gap_eV": 2.24, "gap_type": "indirect", "valence_top_at": "zone-boundary point k = (0.5, 0, 0)", "conduction_bottom_at": "near k = (0.1, 0.04, 0.31)", "least_direct_gap_eV": 2.36, "least_direct_gap_at": "Γ", "band_gap_with_spin_orbit_eV": 2.24}, "ground_state": {"method": "r²SCAN+rVV10", "program": "dft", "energy_above_hull_meV_per_atom": 3, "band_gap_eV": 1.6, "magnetic_order": "none"}, "notes_on_the_results": {"notes": ["Spin–orbit coupling doesn't change the gap in r²SCAN on this structure, and so is taken not to change HSE06's."]}, "run_times": {"this_property": ["HSE06 single point with band energies (12 atoms, 36 k-points, bands at 6 k-points): 15 s on 16 vCPUs (AMD EPYC).", "r²SCAN single point (12 atoms, 36 k-points): 10 s on 4 vCPUs (AMD EPYC).", "r²SCAN single point (12 atoms, 144 k-points): 9 s on 16 vCPUs (AMD EPYC).", "r²SCAN single point with band energies (12 atoms, 36 k-points, bands at 148 k-points): 14 s on 16 vCPUs (AMD EPYC).", "r²SCAN single point with band energies, 2 runs (12 atoms, 36 k-points): 12 s (bands at 15 k-points) and 16 s (bands at 44 k-points) on 4 vCPUs (AMD EPYC).", "r²SCAN+SOC single point with band energies (12 atoms, 36 k-points, with a search for the band edges over many further k-points): 17 s on 16 vCPUs (AMD EPYC).", "Together these used 17 vCPU-minutes.", "Of these, the runs added for a study of the band edges with spin–orbit coupling (methods run: r²SCAN, r²SCAN+SOC) used 13 vCPU-minutes.", "A calculation may also rest on runs that weren't added for it."]}}